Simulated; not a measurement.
{"formula": "RbAs2S4", "space_group": "P-1", "property": "spin–orbit splittings at the band edges", "method": {"name": "r²SCAN with spin–orbit coupling", "program": "dft", "known_error": "In our tests on 11 semiconductors with no atom heavier than tellurium, r²SCAN's split-off energies were typically 5% under the measured ones (in Carrier and Wei, arXiv:cond-mat/0403409), while its gaps are usually too narrow, and its spin splittings have had only one test against measurement (Sakano et al., arXiv:1205.3005)."}, "notes": ["The bands, and so the gap, were made self-consistent with spin–orbit coupling, with no atom moved.", "The crystal has an inversion, which with time reversal keeps every level twofold, so no band's spins are split.", "Coordinates of k are in the reciprocal axes of the conventional cell.", "The remaining notes are on the crystal's structure and ground state.", "The gap in r²SCAN+rVV10 is typically 20 to 30% too narrow, by our tests."], "structure": {"cell": {"a": 6.223, "b": 6.363, "c": 9.134, "alpha": 88.96, "beta": 98.71, "gamma": 103.21}, "sites": [["Rb", "2i", 0.1536, 0.3123, 0.4235], ["As", "2i", 0.1747, 0.3504, 0.9432], ["As", "2i", 0.4113, 0.8929, 0.1872], ["S", "2i", 0.0705, 0.8105, 0.2644], ["S", "2i", 0.1551, 0.6925, 0.9055], ["S", "2i", 0.4248, 0.9148, 0.5855], ["S", "2i", 0.4723, 0.4124, 0.7684]], "relaxed_in": "r²SCAN+rVV10", "starting_structure": "a guess, made by putting other elements into another crystal's structure, and relaxing or resizing it with learned potentials"}, "values": {"r²SCAN_gap_without_the_coupling_eV": 1.89, "r²SCAN_gap_with_the_coupling_eV": 1.89, "valence_top_at": "zone-boundary point k = (0, 0, 0.5)", "conduction_bottom_at": "near k = (−0.45, 0.51, 0.01)", "valence_spin_splitting_meV": 0, "valence_spin_splitting_coefficient_α_eV_Å": 0, "conduction_spin_splitting_meV": 0, "conduction_spin_splitting_coefficient_α_eV_Å": 0}, "ground_state": {"method": "r²SCAN+rVV10", "program": "dft", "energy_above_hull_meV_per_atom": 4, "magnetic_order": "none"}, "notes_on_the_results": {"notes": ["Without the coupling, neither edge is a threefold level that lies clear of the other bands, so no split-off energy is given."]}, "run_times": {"this_property": ["r²SCAN single point (14 atoms, 32 k-points): 11 s on 4 vCPUs (Intel Xeon).", "r²SCAN single point (14 atoms, 120 k-points): 7 s on 16 vCPUs (AMD EPYC).", "r²SCAN single point with band energies, 3 runs (14 atoms, 32 k-points): from 6 s (bands at 60 k-points) to 15 s (bands at 131 k-points) on 16 vCPUs (AMD EPYC), summing to 29 s.", "r²SCAN+SOC single point with band energies (14 atoms, 32 k-points, with a search for the band edges over many further k-points): 47 s on 16 vCPUs (Intel Xeon).", "Together these used 23 vCPU-minutes."]}}